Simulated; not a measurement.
{"material": "amorphous Al₇₀Si₂₂Sr₈ oxide", "family": "silicate glasses and oxynitrides", "design": {"base": "Al", "second": "Sr", "second_percent": 8, "third": "Si", "third_percent": 22, "fourth": null, "fourth_percent": 0, "nitrogen": 0}, "nominal_atomic_percent": {"Al": 27.24, "O": 61.09, "Si": 8.56, "Sr": 3.11}, "method": "The learned potential PET-MAD-S 1.6 cooled 6 melts of about 103 atoms (starting temperature 3200 to 4200 K) at 71 to 93 K/ps, with its pressure corrected to DFT's, to 45% of their starting temperature, and then to 300 K in a few ps. r²SCAN+rVV10 then relaxed each glass's atoms and volume at 0 K. Springs kept the hot anions from pairing. So fast a quench leaves more disorder than a real glass has, and the composition may really crystallise or unmix. VASP then calculated the cells in r²SCAN+rVV10 at one k-point, without spin. A cell counts as relaxed if no force is over 0.15 eV/Å. A learned potential proposes how the ions follow a strain or a field, and directions in which it slides are pinned. That can leave one cell's modulus a fifth too high. The moduli are Voigt's averages, an upper bound. Neighbours are counted within 1.32 times the cation's usual distance to its three nearest anions, and their means are over the cations. The mean bond length averages each kind of bond's median. The formation energy is from the elements' crystals and molecules, whose runs had their own cutoff and k-meshes, with no correction. The electrons' responses are plain r²SCAN's. The spectrum is of independent electrons on a finer mesh, with the empty bands raised by HSE06's shift. Tauc's line is fitted where α is 30,000 to 200,000 per cm, and no gap is given where it ends well below the cells' lowest transitions. The index is at 633 nm, from ε∞ in a finite field, with that spectrum's dispersion.", "check_against_measurements": {"summary": "Against measurements on dense films and bulk glasses of oxides and oxynitrides, this method's mean error, and its root-mean-square error in a change, were: density 1% low and 5% (45 cases); Young's modulus 18% low and 21% (29 cases); index 1% high and 3% (34 cases); dielectric constant κ 3% low and 37% (76 cases); Tauc gap 13% low and 23% (31 cases, and 1 with no value). Over amorphous materials of all sorts, they were 1% high and 2% for 50 bond lengths, and 1% high and 13% for 53 coordination numbers. No formation energy or thermal conductivity was compared.", "properties": {"density": {"bar": "met", "least_change_taken_as_resolved": "12%"}, "Young's modulus": {"bar": "missed, with an error in a change of 21% (23% among films), against a bar of 11% and 64% for predicting no change", "least_change_taken_as_resolved": "26%"}, "refractive index": {"bar": "missed, with an error in a change of 4.1% among films, against a bar of 3.5% and 19% for predicting no change", "least_change_taken_as_resolved": "7%"}, "dielectric constant κ": {"bar": "missed, with an error in a change of 37% (45% among films), against a bar of 15% and 90% for predicting no change", "least_change_taken_as_resolved": "45%"}, "Tauc gap": {"bar": "missed, with an error in a change of 23%, against a bar of 9% and 39% for predicting no change", "least_change_taken_as_resolved": "26%"}, "mean bond length": {"bar": "missed, with an error in a change of 2.7% among films, against a bar of 2% and 22% for predicting no change", "least_change_taken_as_resolved": "4%"}, "mean coordination number": {"bar": "missed, with an error in a change of 13% (15% among films), against a bar of 10% and 69% for predicting no change", "least_change_taken_as_resolved": "17%"}}}, "density_g_per_cm3": {"mean": 2.978, "standard_error": 0.055, "cells": 6}, "youngs_modulus_gpa": {"mean": 104.081, "standard_error": 9.392, "cells": 5}, "refractive_index": {"mean": 1.623, "standard_error": 0.013, "cells": 4}, "static_dielectric_constant": {"mean": 7.696, "standard_error": 0.143, "cells": 4}, "tauc_gap_ev": {"mean": 5.805, "standard_error": 0.025, "cells": 4}, "mean_coordination": {"mean": 4.458, "standard_error": 0.05, "cells": 6}, "mean_bond_length_angstrom": {"mean": 1.863, "standard_error": 0.011, "cells": 6}, "formation_energy_ev_per_atom": {"mean": -3.163, "standard_error": 0.007, "cells": 6}, "reuss_lower_bound_on_youngs_modulus_gpa": 93.231, "neighbours": {"Al": {"O": {"number": 4.315, "median_distance_angstrom": 1.789}}, "O": {"Al": {"number": 1.923, "median_distance_angstrom": 1.789}, "Si": {"number": 0.562, "median_distance_angstrom": 1.623}, "Sr": {"number": 0.353, "median_distance_angstrom": 2.65}}, "Si": {"O": {"number": 4.0, "median_distance_angstrom": 1.623}}, "Sr": {"O": {"number": 7.0, "median_distance_angstrom": 2.65}}}, "spectrum": {"note": "Near and below the gap it includes the defect states that so fast a quench leaves.", "photon_energy_ev": [4.8, 5.3, 5.8, 6.3, 6.8, 7.3, 7.8, 8.3, 8.8], "epsilon_2": [0.0, 0.002, 0.025, 0.074, 0.18, 0.334, 0.554, 0.774, 1.018]}, "notes_on_the_results": {"remarks": ["Cell 5 gave no elastic constants. They came out unstable, which this method's noise can cause.", "HSE06's highest filled and lowest empty levels at Γ, which may be a defect's, lie 5.14, 5.48, 5.08, 5.25 eV apart in the cells. It puts the six levels on each side of the gap 1.14 eV further apart, on average, than r²SCAN does.", "Tauc's line is fitted to the cells' mean r²SCAN spectrum of independent electrons, raised by that much, where α is 30,000 to 200,000 cm⁻¹. α first reaches 10,000 cm⁻¹ at 6.25 eV and 100,000 cm⁻¹ at 7.70 eV.", "The cells' own indices are 1.643, 1.646, 1.612, 1.591, and those cells' mean density is 3.024 g/cm³."]}, "run_times": ["melt and quench on the learned potential PET-MAD-S 1.6 (with VASP's single points, to correct its pressure), 6 runs (102 to 103 atoms): 4,556 to 8,077 s each on 4 vCPUs (AMD EPYC).", "r²SCAN+rVV10 relaxation in VASP, 6 runs (102 to 103 atoms): 168 to 432 s each on 16 vCPUs (AMD EPYC, Intel Xeon).", "r²SCAN response to a field in VASP, 4 runs (102 to 103 atoms): 568 to 1,043 s each on 16 vCPUs (AMD EPYC, Intel Xeon).", "r²SCAN+rVV10 force constants in VASP, 4 runs (102 to 103 atoms): 429 to 568 s each on 16 vCPUs (AMD EPYC, Intel Xeon).", "r²SCAN+rVV10 elastic constants in VASP, 5 runs (102 to 103 atoms): 813 to 1,144 s each on 16 vCPUs (AMD EPYC, Intel Xeon).", "HSE06 levels in VASP, 4 runs (102 to 103 atoms): 90 to 200 s each on 16 vCPUs (AMD EPYC, Intel Xeon).", "r²SCAN optical spectrum in VASP, 4 runs (102 to 103 atoms): 273 to 689 s each on 16 vCPUs (AMD EPYC, Intel Xeon).", "r²SCAN+rVV10 elastic constants in VASP, with no result: 760 s on 16 vCPUs (Intel Xeon)."]}